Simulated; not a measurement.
{"series": "Ions by the loss of X from HfFX2, in the gas", "what_changes": "the ligand X", "about": "These values are gathered from the members' own records, and the series may have further members that aren't given here. A pair of members is compared in the methods that have both. The methods disagree on it if two put it in opposite orders, each by more than any stated margin, and it's otherwise too close to tell if one is within that margin. Signs are counted likewise. A percentage is null where the mean size is within the margin. Agreement between methods doesn't show that they're right.", "quantities": [{"quantity": "the threshold at 0 K of dissociative attachment, with the electron on what is lost, in eV", "methods_and_checks": ["A threshold is the least energy that an electron has to bring for the parts at rest, with no barrier or resonance calculated, and a negative one means that the step gives out energy. Single points in PySCF, in a triple-zeta basis with diffuse functions (quadruple zeta for CCSD(T)), on ωB97X-D3(BJ) structures, with a shared spin–orbit shift and, unless the value is vertical, zero-point energy. A member may never have been made. Each ion has the lowest form that any start reached. Other isomers weren't searched for, and may lie lower. Thresholds of attachment aren't checked against measurements."], "members": [{"member": "e⁻ + HfCp2F → HfCpF + Cp⁻ (X = Cp)", "note": "In ωB97M-V, HfCpF is a mixture of spins (⟨S²⟩ is 0.41, against 0.00 for a pure singlet), and no energy is corrected for that.", "ωB97M-V": 2.68, "PBE0-D3(BJ)": 2.74, "r²SCAN-D4": 2.77, "B2GP-PLYP-D3(BJ)": 2.83}, {"member": "e⁻ + HfH2F → HfHF + H⁻ (X = H)", "note": "HfH2F keeps 1 imaginary mode, of up to 115i cm⁻¹, which pushing the atoms that way didn't remove. In ωB97M-V, HfHF is a mixture of spins (⟨S²⟩ is 0.15, against 0.00 for a pure singlet), and no energy is corrected for that.", "ωB97M-V": 2.4, "PBE0-D3(BJ)": 2.58, "r²SCAN-D4": 2.57, "B2GP-PLYP-D3(BJ)": 2.69, "CCSD(T)": 2.4}, {"member": "e⁻ + HfFCl2 → HfFCl + Cl⁻ (X = Cl)", "note": "In the reference determinant of CCSD(T), HfFCl is a mixture of spins (⟨S²⟩ is 0.48, against 0.00 for a pure singlet), which makes CCSD(T) less sure.", "ωB97M-V": 1.5, "PBE0-D3(BJ)": 1.74, "r²SCAN-D4": 1.86, "B2GP-PLYP-D3(BJ)": 1.69, "CCSD(T)": 1.57}, {"member": "e⁻ + HfF(NMe2)2 → HfF(NMe2) + NMe2⁻ (X = NMe2, dimethylamido)", "ωB97M-V": 3.25, "PBE0-D3(BJ)": 3.47, "r²SCAN-D4": 3.69, "B2GP-PLYP-D3(BJ)": 3.41}, {"member": "e⁻ + HfF(OH)2 → HfF(OH) + OH⁻ (X = OH, hydroxo)", "ωB97M-V": 3.65, "PBE0-D3(BJ)": 3.9, "r²SCAN-D4": 4.05, "B2GP-PLYP-D3(BJ)": 3.75, "CCSD(T)": 3.58}], "agreement": {"margin": 0.05, "all methods": {"on_each_member's_sign": {"agree": 5, "disagree": 0}, "on_each_pair's_order": {"agree": 10, "disagree": 0}}, "PBE0-D3(BJ) against ωB97M-V": {"on_each_member's_sign": {"agree": 5, "disagree": 0}, "on_each_pair's_order": {"agree": 10, "disagree": 0}, "mean_difference": 0.19, "mean_absolute_difference_as_percent_of_the_mean_size": 7.0, "mean_absolute_difference_in_changes_between_members_as_percent_of_their_mean_size": 8.5}, "r²SCAN-D4 against ωB97M-V": {"on_each_member's_sign": {"agree": 5, "disagree": 0}, "on_each_pair's_order": {"agree": 10, "disagree": 0}, "mean_difference": 0.292, "mean_absolute_difference_as_percent_of_the_mean_size": 10.8, "mean_absolute_difference_in_changes_between_members_as_percent_of_their_mean_size": 18.1}, "B2GP-PLYP-D3(BJ) against ωB97M-V": {"on_each_member's_sign": {"agree": 5, "disagree": 0}, "on_each_pair's_order": {"agree": 10, "disagree": 0}, "mean_difference": 0.178, "mean_absolute_difference_as_percent_of_the_mean_size": 6.6, "mean_absolute_difference_in_changes_between_members_as_percent_of_their_mean_size": 8.2}, "CCSD(T) against ωB97M-V": {"on_each_member's_sign": {"agree": 3, "disagree": 0}, "on_each_pair's_order": {"agree": 3, "disagree": 0}, "mean_difference": 0.0, "mean_absolute_difference_as_percent_of_the_mean_size": 1.9, "mean_absolute_difference_in_changes_between_members_as_percent_of_their_mean_size": 6.5}}}, {"quantity": "the threshold at 0 K of dissociative ionisation, in eV", "methods_and_checks": ["A threshold is the least energy that an electron has to bring for the parts at rest, with no barrier or resonance calculated, and a negative one means that the step gives out energy. Single points in PySCF, in a triple-zeta basis with diffuse functions (quadruple zeta for CCSD(T)), on ωB97X-D3(BJ) structures, with a shared spin–orbit shift and, unless the value is vertical, zero-point energy. A member may never have been made. Each ion has the lowest form that any start reached. Other isomers weren't searched for, and may lie lower. The check that follows covers only the members that are marked as within it. On 16 measured thresholds of dissociative ionisation (of halomethanes, three hydrides and three carbonyls), ωB97M-V is off by a mean of 0.25 eV (2.1%), which passes the limit of 3% that was set beforehand, as do its trends."], "members": [{"member": "e⁻ + HfCp2F → HfCpF⁺ + Cp + 2 e⁻ (X = Cp)", "ωB97M-V": 10.99, "PBE0-D3(BJ)": 10.87, "r²SCAN-D4": 10.87, "B2GP-PLYP-D3(BJ)": 11.11}, {"member": "e⁻ + HfH2F → HfHF⁺ + H + 2 e⁻ (X = H)", "note": "HfH2F keeps 1 imaginary mode, of up to 115i cm⁻¹, which pushing the atoms that way didn't remove.", "ωB97M-V": 10.38, "PBE0-D3(BJ)": 10.28, "r²SCAN-D4": 10.36, "B2GP-PLYP-D3(BJ)": 10.29, "CCSD(T)": 10.37}, {"member": "e⁻ + HfFCl2 → HfFCl⁺ + Cl + 2 e⁻ (X = Cl)", "ωB97M-V": 12.75, "PBE0-D3(BJ)": 12.7, "r²SCAN-D4": 12.81, "B2GP-PLYP-D3(BJ)": 12.74, "CCSD(T)": 12.75}, {"member": "e⁻ + HfF(NMe2)2 → HfF(NMe2)⁺ + NMe2 + 2 e⁻ (X = NMe2, dimethylamido)", "ωB97M-V": 10.31, "PBE0-D3(BJ)": 10.2, "r²SCAN-D4": 10.18, "B2GP-PLYP-D3(BJ)": 10.32}], "agreement": {"margin": 0.05, "all methods": {"on_each_member's_sign": {"agree": 4, "disagree": 0}, "on_each_pair's_order": {"agree": 5, "disagree": 0, "too_close_to_tell": 1}}, "PBE0-D3(BJ) against ωB97M-V": {"on_each_member's_sign": {"agree": 4, "disagree": 0}, "on_each_pair's_order": {"agree": 6, "disagree": 0}, "mean_difference": -0.095, "mean_absolute_difference_as_percent_of_the_mean_size": 0.9, "mean_absolute_difference_in_changes_between_members_as_percent_of_their_mean_size": 2.8}, "r²SCAN-D4 against ωB97M-V": {"on_each_member's_sign": {"agree": 4, "disagree": 0}, "on_each_pair's_order": {"agree": 6, "disagree": 0}, "mean_difference": -0.0525, "mean_absolute_difference_as_percent_of_the_mean_size": 0.7, "mean_absolute_difference_in_changes_between_members_as_percent_of_their_mean_size": 8.4}, "B2GP-PLYP-D3(BJ) against ωB97M-V": {"on_each_member's_sign": {"agree": 4, "disagree": 0}, "on_each_pair's_order": {"agree": 5, "disagree": 0, "too_close_to_tell": 1}, "mean_difference": 0.0075, "mean_absolute_difference_as_percent_of_the_mean_size": 0.5, "mean_absolute_difference_in_changes_between_members_as_percent_of_their_mean_size": 8.2}, "CCSD(T) against ωB97M-V": {"on_each_member's_sign": {"agree": 2, "disagree": 0}, "on_each_pair's_order": {"agree": 1, "disagree": 0}, "mean_difference": -0.005, "mean_absolute_difference_as_percent_of_the_mean_size": 0.0, "mean_absolute_difference_in_changes_between_members_as_percent_of_their_mean_size": 0.4}}}, {"quantity": "the threshold at 0 K of dissociative attachment, with the electron on what remains, in eV", "methods_and_checks": ["A threshold is the least energy that an electron has to bring for the parts at rest, with no barrier or resonance calculated, and a negative one means that the step gives out energy. Single points in PySCF, in a triple-zeta basis with diffuse functions (quadruple zeta for CCSD(T)), on ωB97X-D3(BJ) structures, with a shared spin–orbit shift and, unless the value is vertical, zero-point energy. A member may never have been made. Each ion has the lowest form that any start reached. Other isomers weren't searched for, and may lie lower. Thresholds of attachment aren't checked against measurements."], "members": [{"member": "e⁻ + HfCp2F → HfCpF⁻ + Cp (X = Cp)", "ωB97M-V": 3.94, "PBE0-D3(BJ)": 3.92, "r²SCAN-D4": 3.94, "B2GP-PLYP-D3(BJ)": 4.04}, {"member": "e⁻ + HfH2F → HfHF⁻ + H (X = H)", "note": "HfH2F keeps 1 imaginary mode, of up to 115i cm⁻¹, which pushing the atoms that way didn't remove.", "ωB97M-V": 2.5, "PBE0-D3(BJ)": 2.45, "r²SCAN-D4": 2.55, "B2GP-PLYP-D3(BJ)": 2.51, "CCSD(T)": 2.39}, {"member": "e⁻ + HfFCl2 → HfFCl⁻ + Cl (X = Cl)", "ωB97M-V": 3.98, "PBE0-D3(BJ)": 4.13, "r²SCAN-D4": 4.34, "B2GP-PLYP-D3(BJ)": 4.05, "CCSD(T)": 3.93}, {"member": "e⁻ + HfF(NMe2)2 → HfF(NMe2)⁻ + NMe2 (X = NMe2, dimethylamido)", "ωB97M-V": 3.41, "PBE0-D3(BJ)": 3.42, "r²SCAN-D4": 3.46, "B2GP-PLYP-D3(BJ)": 3.55}], "agreement": {"margin": 0.05, "all methods": {"on_each_member's_sign": {"agree": 4, "disagree": 0}, "on_each_pair's_order": {"agree": 5, "disagree": 0, "too_close_to_tell": 1}}, "PBE0-D3(BJ) against ωB97M-V": {"on_each_member's_sign": {"agree": 4, "disagree": 0}, "on_each_pair's_order": {"agree": 5, "disagree": 0, "too_close_to_tell": 1}, "mean_difference": 0.0225, "mean_absolute_difference_as_percent_of_the_mean_size": 1.7, "mean_absolute_difference_in_changes_between_members_as_percent_of_their_mean_size": 12.7}, "r²SCAN-D4 against ωB97M-V": {"on_each_member's_sign": {"agree": 4, "disagree": 0}, "on_each_pair's_order": {"agree": 5, "disagree": 0, "too_close_to_tell": 1}, "mean_difference": 0.115, "mean_absolute_difference_as_percent_of_the_mean_size": 3.3, "mean_absolute_difference_in_changes_between_members_as_percent_of_their_mean_size": 21.7}, "B2GP-PLYP-D3(BJ) against ωB97M-V": {"on_each_member's_sign": {"agree": 4, "disagree": 0}, "on_each_pair's_order": {"agree": 5, "disagree": 0, "too_close_to_tell": 1}, "mean_difference": 0.08, "mean_absolute_difference_as_percent_of_the_mean_size": 2.3, "mean_absolute_difference_in_changes_between_members_as_percent_of_their_mean_size": 8.5}, "CCSD(T) against ωB97M-V": {"on_each_member's_sign": {"agree": 2, "disagree": 0}, "on_each_pair's_order": {"agree": 1, "disagree": 0}, "mean_difference": -0.08, "mean_absolute_difference_as_percent_of_the_mean_size": 2.5, "mean_absolute_difference_in_changes_between_members_as_percent_of_their_mean_size": 4.1}}}]}